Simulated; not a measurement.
{"formula": "CsNiCl3", "space_group": "P6_3/mmc", "property": "lattice thermal conductivity", "of": {"temperature_K": 300}, "method": {"name": "the phonons' Boltzmann equation with three-phonon, four-phonon and isotope scattering but none by spins, and wave-like tunnelling between branches, on forces from r²SCAN+U+rVV10", "program": "The DFT code, phono3py 4.13 and FourPhonon 1.3, with our own scripts for the force constants", "known_error": "In our test of r²SCAN near 300 K on 44 crystals that are bonded in three dimensions, it lay typically 13% above single crystals' measured values and 50% above polycrystals', and one in ten was off by a factor of 2. None of those was a metal or a magnet, or held hydrogen."}, "notes": ["The conductivity is a mean over directions, for the perfect lattice as it is at 0 K, whether or not that survives to this temperature.", "The force constants were fitted to the forces in 34 randomly displaced supercells, with Born charges found by perturbation theory with PBEsol+U, on the crystal as relaxed in that, with a U of 6.2 eV on Ni.", "The strongest bonds set the cubic forces' share, which says little of a loosely held atom.", "The carriers' medians are weighted by the heat that each mode carries, and that of the free path needn't be the product of the other two. These medians follow whichever modes still carry the heat, so more scattering can raise them.", "The carriers' speed along a direction is only its part that way, and the figures that name no direction are of the mean.", "Branches are counted from the lowest at each wavevector.", "The phonons' mesh has 891 wavevectors, and a listed mode's share of the heat is that of all its equivalent wavevectors together. The modes nearest Γ also stand for the longer waves that the mesh misses, so their shares, and those of the lowest frequencies, depend on the mesh. The four-phonon rates are sampled at random, so the lifetime and share of a mode that is scattered mostly that way can be far off.", "Tunnelling between branches is in the conductivity, and is left out of the shares of the heat and of the medians.", "The heat capacity and the diffusivity too are the vibrations' alone.", "Wavevectors q are in the reciprocal axes of the conventional cell.", "The remaining notes are on the crystal's structure and ground state.", "In our tests on five chlorides and bromides, the gap in r²SCAN with a U was up to 1.5 eV too narrow.", "r²SCAN+U+rVV10 can choose the wrong magnetic order, or give one to a crystal that really has none."], "values": {"conductivity_W_per_m_K": 1.9, "conductivity_by_axis_W_per_m_K": {"a": 0.96, "b": 0.96, "c": 3.9}, "isotopically_pure_conductivity_W_per_m_K": 2.0, "conductivity_in_100_nm_grains_W_per_m_K": 1.7, "conductivity_by_axis_within_one_100_nm_grain_W_per_m_K": {"a": 0.75, "b": 0.75, "c": 3.5}, "frequency_below_which_heat_is_carried_in_100_nm_grains_cm-1": {"50%": 82, "90%": 176}, "percent_of_heat_by_the_lowest_three_branches_in_100_nm_grains": 34, "lattice_thermal_diffusivity_mm2_per_s": 1.3, "isochoric_heat_capacity_MJ_per_m3_K": 1.52, "heat_carriers": {"median_free_path_nm": 8.4, "median_speed_km_per_s": 2.1, "median_lifetime_ps": 3.4, "percent_of_heat_capacity_that_carries_half_the_heat": 4.2}, "heat_carriers_along_the_best_direction": {"median_speed_km_per_s": 2.2, "median_lifetime_ps": 2.6, "percent_of_heat_capacity_that_carries_half_the_heat": 3.6}, "heat_carriers_along_the_worst_direction": {"median_speed_km_per_s": 1.4, "median_lifetime_ps": 8.9, "percent_of_heat_capacity_that_carries_half_the_heat": 0.43}, "frequency_below_which_heat_is_carried_cm-1": {"50%": 64, "90%": 167}, "percent_of_heat_by_frequency_cm-1": {"0 to 25": 22, "25 to 50": 20, "50 to 75": 12, "75 to 100": 9, "100 to 125": 15, "125 to 150": 6, "150 to 175": 8, "175 to 200": 3, "200 to 225": 3, "over 225": 3}, "percent_of_heat_by_branch": {"1": 11, "2": 15, "3": 14, "4": 3, "5": 3, "6": 4, "7 to 30": 51}, "modes_that_carry_the_most_heat": [{"branch": 3, "at": "q = (1/9, 0, 0)", "equivalent_wavevectors": 6, "frequency_cm-1": 19, "speed_km_per_s": 3.1, "lifetime_ps": 35, "percent_of_heat": 3.8}, {"branch": 3, "at": "q = (1/9, 0, 1/11)", "equivalent_wavevectors": 12, "frequency_cm-1": 24, "speed_km_per_s": 3.1, "lifetime_ps": 16, "percent_of_heat": 2.9}, {"branch": 2, "at": "q = (1/9, 0, 1/11)", "equivalent_wavevectors": 12, "frequency_cm-1": 18, "speed_km_per_s": 2.2, "lifetime_ps": 30, "percent_of_heat": 2.6}, {"branch": 2, "at": "q = (1/9, 0, 0)", "equivalent_wavevectors": 6, "frequency_cm-1": 11, "speed_km_per_s": 1.8, "lifetime_ps": 67, "percent_of_heat": 2.3}, {"branch": 2, "at": "q = (1/9, 1/9, 1/11)", "equivalent_wavevectors": 12, "frequency_cm-1": 23, "speed_km_per_s": 2.4, "lifetime_ps": 17, "percent_of_heat": 1.4}, {"branch": 11, "at": "q = (1/3, 2/9, 4/11)", "equivalent_wavevectors": 24, "frequency_cm-1": 102, "speed_km_per_s": 3.8, "lifetime_ps": 3.1, "percent_of_heat": 1.3}, {"branch": 6, "at": "q = (1/3, 2/9, 2/11)", "equivalent_wavevectors": 24, "frequency_cm-1": 61, "speed_km_per_s": 3.3, "lifetime_ps": 4.1, "percent_of_heat": 1.2}, {"branch": 1, "at": "q = (1/9, 0, 1/11)", "equivalent_wavevectors": 12, "frequency_cm-1": 13, "speed_km_per_s": 1.7, "lifetime_ps": 22, "percent_of_heat": 1.1}], "heat_capacity_weighted_anharmonic_linewidth_percent_of_frequency": 3.3, "cubic_forces_at_classical_thermal_displacements_percent_of_harmonic": 24, "four_phonon_percent_of_heat_carrying_phonons_scattering": 17, "tunnelling_percent_of_conductivity": 6}, "structure": {"cell": {"a": 7.114, "c": 5.914}, "sites": [["Cs", "2c", "1/3", "2/3", 0.25], ["Ni", "2a", 0, 0, 0], ["Cl", "6h", 0.845, 0.69, 0.25]], "relaxed_in": "r²SCAN+U+rVV10 (U = 2.4 eV on Ni)", "starting_structure": "a measured one from the Crystallography Open Database"}, "ground_state": {"method": "r²SCAN+U+rVV10", "program": "dft", "energy_above_hull_meV_per_atom": 0, "magnetic_order": "antiferromagnetic"}, "notes_on_the_results": {"notes": ["The forces are those of the antiferromagnetic state that was calculated, at 0 K. Its spins then have less symmetry than the crystal, so the fit averages the force constants over their domains, and misses the harmonic forces by 0.5%. Heat that the spins carry is left out, and so is their scattering of phonons. That scattering would lower the lattice's part, above all where the spins are disordered. In our test at 300 K, MnF₂, MnO and MnTe, and NiO and Fe₂O₃ with a U, came out at 0.7 to 1.4 times their measured conductivities, but Cr₂O₃ at 3.4 times.", "The conductivity would be 24% higher without four-phonon scattering, and 1% lower in the relaxation-time approximation.", "Our own correction for the longest sound waves, which phono3py's mesh samples poorly, gives 6% of the conductivity.", "The grains' walls are taken to scatter every phonon. The conductivity in grains includes 0.12 W/(m K) of tunnelling, which was calculated again with the walls' scattering added to the modes' widths. The values by axis within one grain include tunnelling.", "Tunnelling isn't calculated again for the mean values without four-phonon scattering and with one isotope of each element, but is held at 0.12 W/(m K).", "By the fitted force constants, the lowest optical mode at Γ is 46 cm⁻¹, moving the atoms mostly along c, with 100% of its kinetic energy on Cs; and the lowest mode of the waves that double the cell, at M, is 32 cm⁻¹, moving the atoms mostly along c, with 50% of its kinetic energy on Cl, 29% on Ni and 21% on Cs. Under 40 cm⁻¹ the fit can be off by tens of cm⁻¹, and can hide a weak instability. A mode can be low because its atoms are heavy, so these shares needn't show which atom is held most loosely.", "A separate calculation of its harmonic spectrum, by frozen waves, found no imaginary mode at its own wavevectors."]}, "run_times": {"this_property": ["Drawing of randomly displaced supercells: 1 s on 4 vCPUs (AMD EPYC).", "r²SCAN+U+rVV10 single point, 38 runs (spin-polarised): from 16 s (60 atoms, 2 k-points) to 83 s (100 atoms, 6 k-points) on 16 vCPUs (AMD EPYC), summing to 20 min.", "PBEsol+U single point (20 atoms, 16 k-points, spin-polarised): 20 s on 4 vCPUs (AMD EPYC).", "PBEsol+U single point (20 atoms, 80 k-points, spin-polarised): 13 s on 16 vCPUs (AMD EPYC).", "PBEsol+U relaxation (20 atoms, 16 k-points, spin-polarised, 5 steps): 13 s on 16 vCPUs (AMD EPYC).", "PBEsol+U single point with band energies, 2 runs (20 atoms, 80 k-points, spin-polarised): 20 s (bands at 28 k-points) and 33 s (bands at 58 k-points) on 16 vCPUs (AMD EPYC).", "PBEsol+U DFPT permittivity and Born charges with their ground state (20 atoms, 16 k-points, 72-point k-mesh for the field's response in a reduced basis, spin-polarised): 4.0 min on 16 vCPUs (AMD EPYC).", "phono3py and FourPhonon, phonon Boltzmann transport with three-phonon scattering and randomly sampled four-phonon processes, after a fit of force constants to given forces (10 atoms, 891 three-phonon q-points): 2.8 min on 16 vCPUs (AMD EPYC).", "Together these used 7.5 vCPU-hours."]}}